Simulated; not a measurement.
{"formula": "LaGeTeO6", "space_group": "P312", "property": "magnetic moments under pressure", "method": {"name": "r²SCAN, from cells of slightly less and more volume with the shape and atoms relaxed, at 0 K", "program": "dft", "known_error": "In our tests of r²SCAN on three strongly magnetic metals, the net moment's fall with pressure was within 12% of the measured one in two of them, but three times too small in YFe₂, and in 29 crystals whose d ln m/d ln V was 1 or more, another meta-GGA found no magnetic order in half, and typically differed by a factor of two in the rest."}, "notes": ["The values leave out spin–orbit coupling.", "The remaining notes are on the crystal's structure and ground state.", "Without a U, r²SCAN can turn an insulating oxide or halide with moments into a metal.", "r²SCAN can give a metal moments that are too large, or that the real one lacks, and can choose the wrong order."], "caution": "The crystal's structure or ground state is in some doubt; see the notes after the results.", "structure": {"cell": {"a": 5.225, "c": 5.225}, "sites": [["La", "1a", 0, 0, 0], ["Ge", "1d", "1/3", "2/3", 0.5], ["Te", "1f", "2/3", "1/3", 0.5], ["O", "6l", 0.0212, 0.3822, 0.7095]], "relaxed_in": "r²SCAN", "starting_structure": "a calculated one from the Alexandria database"}, "values": {"log_moment_slope_with_log_volume": 0.15, "hydrostatic_bulk_modulus_GPa": 138}, "ground_state": {"method": "r²SCAN", "program": "dft", "energy_above_hull_meV_per_atom": 137, "magnetic_order": "ferromagnetic", "kind_of_order_is_decided_in_this_method": false}, "notes_on_the_results": {"notes": ["With 2% less and more volume (steps of 0.02 in ln V), and the shape and atoms relaxed, in the same magnetic order, the pressure changes by +2.87 and −2.64 GPa, which is a bulk modulus of 138 GPa. Each 1% of volume changes a by 0.23% and c by 0.54%.", "The integral of the spin density's size, which is 0.12 μB per atom, changes by −0.33% when squeezed and by +0.28% when stretched, so d ln m/d ln V is 0.15. The net moment changes by −0.001 and +0.001 μB per formula unit.", "The remaining notes are on the crystal's structure and ground state.", "The magnetic order is undecided, since a rougher run with opposed spins, which are slight within the atomic spheres, ended near or below parallel spins and wasn't followed up.", "By the formula's charges, its Te has a partly filled s shell, so in the real crystal those ions may split into two valences, and have no moments. In our tests the lowest forms of BaBiO₃, SrBiO₃ and BiO₂ had two Bi sites and no moments."]}, "run_times": {"this_property": ["r²SCAN relaxation in a fixed cell, 5 runs (9 atoms, 10×10×10 k-mesh, spin-polarised): from 18 s (2 steps) to 27 s (4 steps) on 16 vCPUs, summing to 1.9 min."]}}